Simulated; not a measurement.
{"formula": "LiBa4W2N7", "space_group": "P2/c", "property": "effective masses", "method": {"name": "r²SCAN without spin–orbit coupling or phonons, as the bare bands' conductivity masses, averaged over each edge's carriers at 300 K", "program": "The DFT code and BoltzTraP2 26.3.1", "known_error": "We have no test on bands as narrow as its holes', whose masses depend strongly on the functional, and whose real carriers often hop as small polarons, while in our tests the electrons' masses of 12 semiconductors were 8% off HSE06's."}, "notes": ["A carrier's mass is the harmonic mean over directions.", "The distance to the next band is the least at one k-point, among the states within 0.1 eV of the edge.", "A density-of-states mass gives the effective density of states at 300 K, and can lie under the conductivity mass where a band isn't parabolic.", "Coordinates of k are in the reciprocal axes of the conventional cell.", "The remaining notes are on the crystal's structure and ground state.", "The gap in r²SCAN is typically 20 to 30% too narrow, by our tests."], "structure": {"cell": {"a": 10.42, "b": 6.48, "c": 17.314, "beta": 117.3}, "sites": [["Li", "4g", 0.1339, 0.0396, 0.2611], ["Ba", "2e", 0, 0.5124, 0.25], ["Ba", "2f", 0.5, 0.8068, 0.25], ["Ba", "4g", 0.1958, 0.3541, 0.1206], ["Ba", "4g", 0.243, 0.2222, 0.4839], ["Ba", "4g", 0.3469, 0.2705, 0.9253], ["W", "4g", 0.0188, 0.1685, 0.5977], ["W", "4g", 0.4523, 0.2727, 0.3455], ["N", "2a", 0, 0, 0], ["N", "2f", 0.5, 0.2601, 0.25], ["N", "4g", 0.0675, 0.0257, 0.8472], ["N", "4g", 0.0755, 0.4205, 0.9347], ["N", "4g", 0.2084, 0.2215, 0.6745], ["N", "4g", 0.2556, 0.3144, 0.3066], ["N", "4g", 0.4447, 0.4881, 0.0832], ["N", "4g", 0.4811, 0.033, 0.091]], "relaxed_in": "r²SCAN", "starting_structure": "a measured one from the Crystallography Open Database"}, "values": {"electron_mass_mₑ": 1.3, "electron_masses_by_direction_mₑ": {"along b": 0.75, "along c": 1.1, "normal to the bc plane": 31}, "electron_density_of_states_mass_mₑ": 2.2, "effective_density_of_conduction_states_at_300_K_per_cm3": 8.3e+19, "conduction_bottom_at": "zone-boundary point k = (0.5, 0.5, 0)", "distance_to_the_next_conduction_band_eV": 0.0, "hole_mass_mₑ": 7.8, "hole_masses_by_direction_mₑ": {"along b": 5.9, "at 8° from the normal to the bc plane": 6.4, "at 8° from c": 17}, "hole_density_of_states_mass_mₑ": 5.7, "effective_density_of_valence_states_at_300_K_per_cm3": 3.4e+20, "valence_top_at": "Γ", "distance_to_the_next_valence_band_eV": 0.0}, "ground_state": {"method": "r²SCAN", "program": "dft", "energy_above_hull_meV_per_atom": 0, "magnetic_order": "none"}, "run_times": {"this_property": ["r²SCAN single point with band energies, 6 runs (56 atoms, 12 k-points): from 25 s (bands at 18 k-points) to 4.7 min (bands at 320 k-points) on 16 vCPUs (AMD EPYC), summing to 14 min.", "BoltzTraP2, band interpolation and Boltzmann transport (56 atoms, 16 bands, 419 irreducible k-points): 12 s on 4 vCPUs (AMD EPYC).", "Together these used 3.8 vCPU-hours."]}}